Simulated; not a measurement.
{"formula": "CuCl2", "space_group": "C2/m", "property": "relaxed structure and ground state", "method": {"name": "r²SCAN", "program": "dft", "in_general": "The crystal is relaxed with density functional theory in a plane-wave PAW code, using r²SCAN, a meta-GGA functional, with spin. DFT starts from a learned potential's guess (PET-MAD or PET-OMat) where that lies near the starting structure, and from the starting structure too where the guess goes far. A few collinear magnetic orders are tried wherever a moment survives, and the relaxation keeps the starting symmetry unless such an order lowers it. All this is at 0 K, for perfectly ordered crystals, without zero-point energy, spin–orbit coupling, a Hubbard U or long-range dispersion forces."}, "structure": {"cell": {"a": 6.972, "b": 3.295, "c": 6.844, "beta": 119.22}, "sites": [["Cu", "2a", 0, 0, 0], ["Cl", "4i", 0.2781, 0, 0.7729]], "relaxed_in": "r²SCAN", "starting_structure": "a measured one from the Crystallography Open Database", "before_relaxation": {"space_group": "C2/m", "cell": {"a": 6.904, "b": 3.299, "c": 6.635, "beta": 119.5}, "sites": [["Cu", "2a", 0, 0, 0], ["Cl", "4i", 0.2754, 0, 0.7706]]}}, "values": {"volume_Å3_per_atom": 22.87, "density_g_per_cm3": 3.25, "formation_energy_eV_per_atom": -0.755, "cohesive_energy_eV_per_atom": 2.92, "band_gap_eV": 1.19, "least_direct_gap_eV": 1.27, "magnetic_order": "antiferromagnetic", "net_spin_moment_μB_per_formula_unit": 0.0, "largest_atomic_spin_moment_μB": 0.57}, "measured": ["Measured at an unlisted temperature: a = 6.904 Å, b = 3.299 Å, c = 6.635 Å and β = 119.50° (Burns and Hawthorne, American Mineralogist 78, 187, 1993; COD 9001506). The relaxed volume is 4.3% larger. In the measured cell, the relaxed fractional coordinates put every atom within 0.02 Å of its measured place."], "notes_on_the_results": {"notes": ["Relaxed CuCl₂: space group C2/m, 3 atoms in the primitive cell, 22.87 Å³ per atom, 3.25 g/cm³", "Neighbours: Cu has 6 Cl (4 at 2.28 and 2 at 3.02 Å). Cl has 3 Cu (2 at 2.28 and 1 at 3.02 Å, the nearest two 93° apart). The shortest Cu–Cu distance is 3.30 Å.", "The strongest bonds, judged by their lengths, form chains, and the shortest contact between those is Cu–Cl at 3.02 Å.", "Formation energy: −0.755 eV per atom, from fcc Cu (space group Fm-3m) and Cl₂ molecules.", "Cohesive energy: 2.92 eV per atom, from free atoms. The elements' own are Cu 3.89, Cl 1.30. The calculated values leave out spin–orbit coupling.", "Magnetism: antiferromagnetic, with no net moment. Spins are opposed in half of the Cu–Cu pairs at 3.30 Å and in 1/4 at 3.86 Å. The spins form (1 1 −2) layers 2.4 Å apart, two up and two down. The moments within atomic spheres, whose radii are about 0.4 of each atom's shortest bond and so grow with it, are Cu ±0.57; Cl ±0.16 and 0.00 μB.", "This is the lowest state found from ten collinear starts. On the structure relaxed from parallel spins, rougher runs with fewer k-points give the states these energies in meV per Cu, by the share of Cu–Cu pairs that are opposed: this order (half at 3.31 Å, 1/4 at 3.85 Å and 3/4 at 6.20 Å), −10.0; half at 3.31 Å, 1/4 at 3.85 Å and 1/4 at 6.20 Å, −9.9; half at 3.31 Å, 3/4 at 3.85 Å and 3/4 at 6.20 Å, −8.9; none at 3.31 Å, all at 3.85 Å and none at 6.20 Å, −2.4; parallel, 0; all at 3.31 Å, half at 3.85 Å and half at 6.20 Å, +15.2. With each relaxed and with the full k-points, this state lies 10.6 meV per Cu below parallel spins. The list leaves out further states, from −2.3 up.", "Band gap (r²SCAN): 1.19 eV, indirect. The least direct gap is 1.27 eV. That is in the zone of the magnetic cell, which is 4 times as large as the crystal's primitive cell and folds its bands."]}, "run_times": {"this_calculation": ["r²SCAN single point, 11 runs: from 4 s (3 atoms, 192 k-points, light settings) to 14 s (6 atoms, 96 k-points, spin-polarised, light settings) on 4 vCPUs, summing to 93 s.", "r²SCAN single point, 3 runs (12 atoms, 48 k-points, spin-polarised, light settings): 4 to 17 s each on 16 vCPUs, summing to 26 s.", "r²SCAN relaxation (3 atoms, 324 k-points, spin-polarised, 8 steps): 22 s on 4 vCPUs (Intel Xeon).", "r²SCAN relaxation, 4 runs (spin-polarised): from 6 s (3 atoms, 576 k-points, 2 steps) to 20 s (12 atoms, 200 k-points, 5 steps) on 16 vCPUs (AMD EPYC), summing to 43 s.", "r²SCAN single point with band energies, 3 runs (12 atoms, 200 k-points, spin-polarised): from 10 s (bands at 30 k-points) to 29 s (bands at 156 k-points) on 16 vCPUs (AMD EPYC), summing to 57 s.", "Together these used 41 vCPU-minutes."]}}